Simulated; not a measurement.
{"fragment": "Ru(Me-amd)2(CO)2", "formula": "RuC10H18N4O2", "covered_by": "CH3*, 4 in the cell, or 2.5 a nm²", "abbreviations": {"Me-amd": "N,N'-dimethylacetamidinate, C4H9N2"}, "face": "RuAl(100)", "about": "Part of a network of reactions for the thermal atomic layer deposition of RuAl on itself. The slab was cut from the crystal at rev-vdW-DF2's lattice (a = 2.993 Å), and is 8.8 Å thick, with its lowest 57% of atoms held and Al outermost. In rev-vdW-DF2 it had the lowest surface energy of 8 endings of 5 low-index faces that aren't polar, each in its smallest cell, at chemical potentials midway between those of the film's equilibria with its two neighbouring solids. In rev-vdW-DF2's tests of this slab with Cl, CO and an adatom, a finer k-mesh than the energies' moved an energy of adsorption by up to 0.02 eV (0.9%), a wider cell (where the site was the same) by 0.02 eV (0.9%), and more held layers by 0.02 eV (1.2%), where the percentages are of those energies' mean size.", "method": "Plane-wave PAW DFT in our DFT code. rev-vdW-DF2 made the structures and vibrations, from starts that learned potentials proposed, and r²SCAN+rVV10, optB88-vdW and RPBE are single points on those structures. optB88-vdW is close kin to rev-vdW-DF2, so their agreement shows little. RPBE has no dispersion, so it binds large fragments too weakly, to the slab and to each other. A star marks what is adsorbed. Energies are electronic, with no zero-point energy unless they say so. PET-MAD ran with D3 dispersion. The slab is Al72Ru54, with its lowest 72 atoms held, in a cell of 1.61 nm² by 32.5 Å, with a dipole correction. Its k-mesh is 2×2 shifted for structures and 3×3 for energies, which are extrapolated from a Gaussian smearing of 0.2 eV. Each energy had a search for lower electronic states. rev-vdW-DF2's also tested for a magnet, and the other methods have spin only where it found one. In a bond or a structure the slab's atoms are marked (s) and the layer's (l), and z is from the slab's highest atom under the layer alone. Atoms count as bonded within 1.22 times the sum of their covalent radii plus 0.1 Å, and hollows of different stacking aren't told apart. Wavenumbers are with the slab held still, so by the reduced mass the stretch of a bond to one of its atoms is too low, by up to about half where that atom is much the lighter. The layer is held still too, so the stretch of a heavy atom's bond to one of its light atoms can be several times too low. The layer's copies are spectators, and whatever the equation names is added to them. Every structure has that same count, which stay whole on the slab but are arranged anew, and its energy is taken against the layer alone, as its own search arranged it, which needn't be the lowest way. What is added can squeeze the spectators into the rest of a small cell, which can cost more than on a wide face at this coverage. Only a metal atom that is added, bare or in a complex, may bond to spectators, and not if one of its ligands is their like. Any other bond to one counts as another species, and so as another step. Whether such a layer would form, or last at a process's temperature, isn't tested here.", "the_layer_alone_in_rev-vdW-DF2": {"copies_by_their_bonds": {"C to 1 Al": 4}}, "known_errors": ["Against 9 binding energies of H, O and small molecules on Ru, Rh and Ir, derived from measurements, the mean absolute error was 0.33 eV (29% of the mean size) in rev-vdW-DF2, 0.49 (43%) in r²SCAN+rVV10, 0.33 (29%) in optB88-vdW and 0.29 (25%) in RPBE. In rev-vdW-DF2, all of them were too strong. RPBE's error is mostly that of NH₃ and two alkanes, which it binds too weakly or not at all. In rev-vdW-DF2, 7 differences between them of over 0.2 eV (0.61 on average) were 25% off, and 100% had the right sign. So rev-vdW-DF2 missed our pass mark (0.2 eV and 25%, with differences under 50% off and 85% right in sign). Trends between faces are barely tested. No measured case had a halogen, a precursor or a large ligand, or was on Mo or a compound.", "In all 26 whole reactions that were checked against tabulated enthalpies (of metal halides, carbonyls and RuO₄), all four methods put the way from the gaseous precursor to the film too far uphill, by a mean 1.6 to 1.9 eV a molecule (47% to 57% of the mean size). Their spread doesn't show this error, and how it's shared among the steps is unknown.", "That check is of clean faces. Among spectators only two values were checked, water's binding among O on Ru and CO's barrier to burning among O on Rh (with 0.44 of a layer, against the measured 0.5), and the mean absolute error was 0.18 eV (20% of the mean size) in rev-vdW-DF2, 0.33 (37%) in r²SCAN+rVV10, 0.18 (21%) in optB88-vdW and 0.27 (30%) in RPBE. These are too few for a pass.", "A lower arrangement may exist. A fragment that is no step's reactant has seldom had such a start.", "Of 161 random states and tops on covered faces, a search twice as long from another seed found one lower by over 0.1 eV for 29 (18%), by 1.12 eV at most, and only a higher one for 25. It found one for 1 of the 2 that had none.", "In 14 random cases with no spin in the narrower cells, VASP's r²SCAN+rVV10 gave the saddles' heights over their two ends within 0.008 eV of this program's on average (1.0% of their mean size), and 0.04 eV at worst."], "search": "The learned potential PET-MAD relaxed 56 starts, and then 32 changes to the lowest. The starts brought the free molecule down onto the layer or into a hole in it, or took its poses from the clean face, so a lower form may lie behind a barrier. One more had DFT's state on the clean face, held while the spectators settled. Another learned potential relaxed the lowest again. DFT relaxed 7 of the proposed structures. The given state is from one that was taken from the path of a step.", "reaction": "Ru(Me-amd)2(CO)2(g) → Ru(Me-amd)2(CO)2*", "its_energy_eV": {"covered": {"rev-vdW-DF2": -2.77, "r²SCAN+rVV10": -2.94, "optB88-vdW": -3.11, "RPBE": -0.24, "range": "2.87 eV, 127% of their mean size (0.34 eV without RPBE)", "signs": "agree"}, "clean": {"rev-vdW-DF2": -2.19, "r²SCAN+rVV10": -2.23, "optB88-vdW": -2.43, "RPBE": -0.07}}, "rise_from_the_clean_face_eV": {"rev-vdW-DF2": -0.58, "r²SCAN+rVV10": -0.71, "optB88-vdW": -0.68, "RPBE": -0.17, "range": "0.54 eV, 101% of their mean size (0.13 eV without RPBE)", "signs": "agree"}, "in_rev-vdW-DF2": {"bonded": "N to 1 Al (×2); O to 1 Al (×2); C to 1 Al", "bonded_on_the_clean_face": "Ru to 1 Al; N to 1 Al; O to 1 Al (×2); C to 1 Al", "bonds_to_the_slab_Å": {"N21–Al(s)": [2.02], "N27–Al(s)": [2.09], "O33–Al(s)": [2.1], "C34–Al(s)": [2.05], "O35–Al(s)": [1.96]}, "own_bonds_Å": {"Ru1–N6": 2.05, "C2–N6": 1.45, "N6–C7": 1.34, "C7–C8": 1.5, "Ru1–N12": 2.2, "C7–N12": 1.33, "N12–C13": 1.45, "C17–N21": 1.47, "N21–C22": 1.32, "C22–C23": 1.51, "Ru1–N27": 2.34, "C22–N27": 1.4, "N27–C28": 1.49, "Ru1–C32": 1.8, "C32–O33": 1.21, "Ru1–C34": 1.93, "C34–O35": 1.27}, "bader_charge_e": -2.02, "bader_charges_e": {"Ru1": 0.94, "C2": 0.37, "N6": -1.1, "C7": 1.01, "C8": 0.01, "N12": -1.15, "C13": 0.36, "C17": 0.3, "N21": -1.32, "C22": 0.95, "C23": 0.01, "N27": -1.23, "C28": 0.29, "C32": 0.71, "O33": -1.3, "C34": 0.12, "O35": -1.28}, "work_function_eV": {"the_layer_alone": 4.22, "with_it": 3.25}, "to_the_nearest_spectators_Å": ["H14–H(l) 2.37", "H18–C(l) 2.49", "O35–C(l) 3.20"], "structure_Å": "Ru1 0.00 0.00 3.00; C2 2.47 -1.08 4.77; H3 2.69 -1.21 5.84; H4 3.06 -0.23 4.41; H5 2.81 -1.98 4.23; N6 1.06 -0.80 4.56; C7 0.09 -1.64 4.97; C8 0.34 -2.83 5.84; H9 1.21 -2.66 6.49; H10 0.55 -3.71 5.21; H11 -0.52 -3.06 6.47; N12 -1.07 -1.29 4.43; C13 -2.22 -2.16 4.50; H14 -2.58 -2.38 3.49; H15 -3.05 -1.70 5.07; H16 -2.00 -3.13 4.97; C17 -4.58 -0.96 2.47; H18 -5.53 -0.43 2.29; H19 -4.44 -1.11 3.55; H20 -4.68 -1.97 2.02; N21 -3.45 -0.28 1.83; C22 -2.83 0.68 2.48; C23 -3.37 1.23 3.78; H24 -4.30 0.74 4.08; H25 -3.59 2.30 3.66; H26 -2.63 1.12 4.58; N27 -1.67 1.27 1.97; C28 -1.34 2.59 2.57; H29 -1.17 2.53 3.66; H30 -2.14 3.33 2.38; H31 -0.43 2.96 2.10; C32 1.37 0.89 2.26; O33 2.40 1.39 1.87; C34 -0.06 -1.28 1.56; O35 -0.91 -2.23 1.66; Al(s) -3.46 -0.65 -0.16; Al(s) -1.40 1.36 -0.11; Al(s) 2.79 1.43 -0.20; Al(s) 0.73 -0.76 -0.25; Al(s) -1.35 -2.75 -0.17; H(l) -2.59 -4.50 2.43; C(l) -7.96 -0.88 1.97; C(l) 0.83 -4.90 2.00"}, "run_times": ["a search for a fragment's layers with the learned potential PET-MAD (214 atoms): 13,337 s on 16 vCPUs (Intel Xeon).", "anneals by molecular dynamics, and relaxations with a learned potential, and not DFT (142 atoms): 139 s on one shared H100.", "relaxations with a learned potential, and not DFT, 2 runs (142 to 177 atoms): 1 to 3 s each on one shared H100.", "rev-vdW-DF2 relaxation of a slab in our DFT code, 11 runs (142 to 177 atoms): 160 to 4,127 s each on 16 vCPUs (AMD EPYC, Intel Xeon).", "rev-vdW-DF2 single point on a slab in our DFT code, with a search for lower electronic states, 3 runs (142 atoms): 132 to 658 s each on 16 vCPUs (AMD EPYC, Intel Xeon).", "a search for a fragment's poses with the learned potential PET-MAD (161 atoms): 1,604 s on 16 vCPUs (AMD EPYC).", "a search for a fragment's poses among spectators with the learned potential PET-MAD (177 atoms): 1,331 s on 16 vCPUs (AMD EPYC).", "a search for spectators' places around a held fragment with the learned potential PET-MAD (177 atoms): 208 s on 16 vCPUs (Intel Xeon).", "r²SCAN+rVV10 single point on a slab in our DFT code, with a search for lower electronic states, 2 runs (142 to 177 atoms): 564 to 936 s each on 16 vCPUs (Intel Xeon).", "optB88-vdW single point on a slab in our DFT code, with a search for lower electronic states, 2 runs (142 to 177 atoms): 110 to 183 s each on 16 vCPUs (AMD EPYC, Intel Xeon).", "RPBE single point on a slab in our DFT code, with a search for lower electronic states, 2 runs (142 to 177 atoms): 103 to 117 s each on 16 vCPUs (Intel Xeon).", "a run of our DFT code that needed more memory (177 atoms): 528 s on 16 vCPUs (Intel Xeon).", "rev-vdW-DF2 single point on a slab in our DFT code, with a search for lower electronic states (177 atoms): 182 s on 32 vCPUs (AMD EPYC).", "rev-vdW-DF2 force constants of an adsorbate by finite differences in our DFT code, 6 runs (177 atoms): 1,692 to 3,295 s each on 16 vCPUs (Intel Xeon)."]}